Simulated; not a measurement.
{"formula": "TlPbI3", "space_group": "Cmcm", "property": "the gap's shift by zero-point motion and by warming, and its slope", "method": {"name": "the gap with temperature, starting from the crystal as relaxed in r²SCAN+rVV10", "program": "VASP 6.6.1; our DFT code; the learned potential PET-OMAD; the learned potential PET-MAD", "settings": {"functional": "r2SCAN"}, "run_in": "r²SCAN", "in_general": "Second-order perturbation theory (Allen, Heine and Cardona, non-adiabatic) shifts the ground state's band edges by PBEsol's or r²SCAN's harmonic phonons, corrected for long polar waves. Thermal expansion comes from a learned potential, which relaxes the crystal itself, and its effect from the ground state's method. Anharmonicity, spin–orbit coupling and excitons are omitted. PBE's zero-point shifts mostly lie within 25% of measured ones (Miglio and others, 2020), and slopes are usually too gentle. A run that names no functional takes r²SCAN where the tool allows that for the crystal, and otherwise PBEsol. In our tests on 15 crystals, r²SCAN's zero-point shifts were 40% over measured ones at the median. PBEsol's shifts are ABINIT's or Quantum ESPRESSO 7.5's, with our own pseudopotentials. r²SCAN's are VASP's, from displaced supercells. Our scripts join the sums and work out α, the expansion, supercells' force constants and, outside ABINIT, the longest waves."}, "values": {"zero-point_shift_of_the_gap_with_r²SCAN's_phonons_in_meV": null, "shift_of_the_gap_at_300_K_from_the_static_crystal's_with_r²SCAN's_phonons_in_meV": null, "change_of_the_gap_with_temperature_near_300_K_with_r²SCAN's_phonons_in_meV/K": null, "change_of_the_gap_with_temperature_near_300_K_at_a_fixed_lattice_with_r²SCAN's_phonons_in_meV/K": null, "zero-point_shift_of_the_gap_at_a_fixed_lattice_with_r²SCAN's_phonons_in_meV": null, "shift_of_the_gap_at_300_K_at_a_fixed_lattice_with_r²SCAN's_phonons_in_meV": null, "band_gap_at_300_K_with_r²SCAN's_phonons_in_eV": null, "Fröhlich_coupling_α_of_the_more_strongly_coupled_carrier_with_r²SCAN's_phonons": null}, "structure": {"cell": {"a": 4.617, "b": 14.915, "c": 11.796}, "sites": [["Tl", "4c", 0, 0.2473, 0.25], ["Pb", "4a", 0, 0, 0], ["I", "4c", 0, 0.919, 0.25], ["I", "8f", 0, 0.356, 0.5583]], "relaxed_in": "r²SCAN+rVV10", "starting_structure": "a measured one from the Crystallography Open Database"}, "notes_on_the_results": {"notes": ["The gap with temperature, by the non-adiabatic theory of Allen, Heine and Cardona in VASP, with r²SCAN's electrons and harmonic phonons in the ground state's own cell: no result. In r²SCAN it has an imaginary phonon, of 1i meV, away from Γ, so there are no harmonic vibrations to average over. So soft a mode depends on the functional and the meshes, and needn't mean that the crystal distorts. That phonon's wave vector is (0, 1, 0), in the reciprocal axes of the printed cell."]}, "run_times": {"this_calculation": ["Our DFT code, r²SCAN single point (10 atoms, 48 k-points): 8 s on 4 vCPUs (AMD EPYC).", "Our DFT code, r²SCAN DFPT permittivity and Born charges with their ground state (10 atoms, 48 k-points, further k-points of its own for the field's response): 78 s on 16 vCPUs (AMD EPYC).", "The learned potential PET-OMAD, relaxation, and quasi-harmonic phonons in supercells (10-atom unit cell): 53 s on 4 vCPUs (Intel Xeon).", "The learned potential PET-MAD, relaxation, and quasi-harmonic phonons in supercells (10-atom unit cell): 69 s on 4 vCPUs (Intel Xeon)."]}}